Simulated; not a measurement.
{"formula": "Y2ScMg6", "space_group": "P6/mmm", "property": "magnetic moments under pressure", "method": {"name": "r²SCAN, from cells of slightly less and more volume with the shape and atoms relaxed, at 0 K", "program": "dft", "known_error": "In our tests of r²SCAN on three strongly magnetic metals, the net moment's fall with pressure was within 12% of the measured one in two of them, but three times too small in YFe₂, and in 29 crystals whose d ln m/d ln V was 1 or more, another meta-GGA found no magnetic order in half, and typically differed by a factor of two in the rest."}, "caution": "The crystal's structure or ground state is in some doubt; see the notes after the results.", "structure": {"cell": {"a": 8.949, "c": 3.283}, "sites": [["Y", "2c", "1/3", "2/3", 0], ["Sc", "1a", 0, 0, 0], ["Mg", "6k", 0.3279, 0, 0.5]], "relaxed_in": "r²SCAN", "starting_structure": "a calculated one from the Alexandria database"}, "values": {"log_moment_slope_with_log_volume": null, "hydrostatic_bulk_modulus_GPa": 41.1}, "ground_state": {"method": "r²SCAN", "program": "dft", "energy_above_hull_meV_per_atom": 42, "magnetic_order": "ferromagnetic", "kind_of_order_is_decided_in_this_method": false}, "notes_on_the_results": {"notes": ["With 2% less and more volume (steps of 0.02 in ln V), and the shape and atoms relaxed, in the same magnetic order, the pressure changes by +0.85 and −0.79 GPa, which is a bulk modulus of 41.1 GPa. Each 1% of volume changes a by 0.28% and c by 0.45%.", "The moments are too weak for a slope, at 0.022 μB per atom. From the squeezed cell to the stretched one, the integral of the spin density's size is 0.024, 0.022 and 0.017 μB per atom.", "The remaining notes are on the crystal's structure and ground state.", "DFT often gives a metal weak moments that the real one lacks, so this one's may not be real."]}, "run_times": {"this_property": ["r²SCAN relaxation in a fixed cell, 6 runs (9 atoms, 540 k-points, spin-polarised): from 21 s to 54 s (both of those: 2 steps) on 16 vCPUs, summing to 3.6 min."]}}